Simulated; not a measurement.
{"title": "SnH₂* → Sn* + H₂(g), bridging neighbouring atoms of two dimers in one row (Si and Si) on Si(001)-2×1", "sort": "elimination from an adsorbed fragment", "process": "epitaxy on Si from the vapour, or its doping, pretreatment or contamination", "equation": "SnH₂* → Sn* + H₂(g)", "surface": "Si(001)-2×1: rows of dimers, eight to a cell. It is clean but for the reacting site. The site is neighbouring atoms of two dimers in one row (Si and Si), which the group bridges. In the equation, * marks a group on the surface.", "series": [{"series": "elimination from an adsorbed fragment, as the reaction changes (crystal: Si; face: (001)-2×1; cover of the other sites: none; bridging neighbouring atoms of two dimers in one row (Si and Si))", "what_changes": "the reaction", "here": "SnH₂* → Sn* + H₂(g)"}, {"series": "elimination from an adsorbed fragment, as the site changes (reaction: SnH₂* → Sn* + H₂(g); crystal: Si; face: (001)-2×1; cover of the other sites: none)", "what_changes": "the site", "here": "bridging neighbouring atoms of two dimers in one row (Si and Si)"}, {"series": "elimination from an adsorbed fragment, as the crystal changes (reaction: SnH₂* → Sn* + H₂(g); face: (001)-2×1; cover of the other sites: none; site: neighbouring atoms of two dimers in one row, bridged)", "what_changes": "the crystal", "here": "Si, bridging neighbouring atoms of two dimers in one row (Si and Si)"}, {"series": "elimination from an adsorbed fragment, as the cover of the other sites changes (reaction: SnH₂* → Sn* + H₂(g); crystal: Si; face: (001)-2×1; bridging neighbouring atoms of two dimers in one row (Si and Si))", "what_changes": "the cover of the other sites", "here": "none"}, {"series": "elimination from an adsorbed fragment, as the top layers change (reaction: SnH₂* → Sn* + H₂(g); crystal: Si; face: (001)-2×1; cover of the other sites: none; site: neighbouring atoms of two dimers in one row, bridged)", "what_changes": "the top layers", "here": "the crystal's own, bridging neighbouring atoms of two dimers in one row (Si and Si)"}], "method": {"slab": "The slab has 7 atomic layers, and was built at the bulk's r²SCAN+rVV10 lattice constants. Its lowest two layers are held, as is the underside's ending of H. The top's reconstruction and cover were chosen, and weren't tested against others. For this record DFT relaxed all but the 64 held atoms of the slab's 147 (SnSi₁₁₂H₃₄), in a periodic cell of 15.37 by 15.37 Å at 90° (2.36 nm²) that is 25 Å high.", "dft": "Plane-wave PAW DFT in our DFT code, with a cutoff of 510 eV (around which the plane waves fade out), the single k-point (0.25, 0.25), Gaussian smearing of 0.02 eV and a dipole correction. Each gas is one molecule in a box, at the same cutoff. Structures were converged on r²SCAN+rVV10's own forces, to 0.03 eV/Å unless a doubt says otherwise, by our optimiser, in which a learned potential only chooses the next point. Each energy is then a single point with a search for lower electronic states, magnetic ones included. The values in HSE06-D3(BJ), rev-vdW-DF2 and RPBE are such single points on r²SCAN+rVV10's structures, and not those methods' own minima or saddles. RPBE has no dispersion term, so can put a state that dispersion binds, as it does a large adsorbed molecule, far too high. The values on a finer k-mesh are single points on the same structures. VASP 6.6.1 repeated r²SCAN+rVV10's single points, with its own PAW datasets and a cutoff of 600 eV.", "search": "Paths were searched with the potential PET-MAD (PET-MAD-S 1.6, learned from r²SCAN without spin), with D3(BJ) added. From 2 choices of reacting atoms it relaxed 112 poses with the bonds half made, tried to climb from 22 of them to saddles, and drove the bonds from 10 other starts, and found 11 paths, repeats included. 2 of the lowest paths were then tried in DFT. The record gives one that runs downhill from the gas if there is one, and otherwise the lowest, preferring those without side reactions. Each saddle has a negative curvature in DFT, and was followed down on both sides. A lower path, or another reaction altogether, may exist.", "zero_point_terms": "They are harmonic, from the vibrations of 5 atoms at and around the reacting bonds, with all the others held. Each is for r²SCAN+rVV10's own states, and needn't suit a method whose value is between others.", "warnings": "The optimiser's points go through the program's interface for dynamics, which can warn of a trajectory's energy whenever the search jumps to an unrelated structure. A real change of electronic state at a given structure shows against its single point, and is then listed as a doubt."}, "known_errors": ["This sort of step hasn't been checked against measurements. Where 17 of our saddles' energies from the gas were set against experiments, mostly for small molecules on silicon and metals, r²SCAN+rVV10 was off by 0.38 eV on average (70% of their mean size), and too low in 16. On the same structures the error was 0.30 eV (55%) in rev-vdW-DF2, 0.28 eV (51%) in RPBE.", "In 94 random steps of this kind, a second search with two to four times the tries found a path more than 0.1 eV lower, or one with no barrier, in 6, where barriers averaged 1.0 eV. Six slower ones hadn't ended, and neither search can find a mechanism that wasn't among its routes.", "On our structures, mostly of non-metals, VASP's single points repeated 133 of r²SCAN+rVV10's barriers to 0.008 eV on average (1% of their mean size), and 159 reaction energies to 0.012 eV (1%). A finer k-mesh moved such values by under 0.01 eV on average (under 1%), and by 0.17 eV at most.", "Energies are electronic ones, extrapolated to no smearing, with no zero-point, thermal or entropy terms and no spin–orbit coupling. They hold for this slab and coverage, and the slab's size wasn't varied for this case."], "doubts": ["Some of these results are doubtful; see the notes after them."], "reacting_bonds": {"site_and_mechanism": "the group's H leaves with one of its own H atoms", "bonds_to_form": ["H147–H146"], "bonds_to_break": ["Sn145–H147", "Sn145–H146"]}, "outcome": "One saddle was found on the path.", "values": [{"quantity": "barrier"}, {"quantity": "reverse barrier"}, {"quantity": "reaction energy", "definition": "The energy of the products apart less that of the surface before the step. It's negative where the step releases energy. The surface after was relaxed from this path's end, and may not be in its lowest form.", "eV": {"r²SCAN+rVV10": 0.36, "HSE06-D3(BJ)": 0.39, "rev-vdW-DF2": -0.05, "RPBE": -0.18, "r²SCAN+rVV10 on a finer k-mesh": 0.36, "r²SCAN+rVV10 in VASP": 0.35}, "agreement": "The slab's 3 methods with dispersion disagree on the sign, and span 0.44 eV, or 122% of r²SCAN+rVV10's value. RPBE, without dispersion, has the opposite sign to r²SCAN+rVV10.", "zero_point_term_to_add_eV": {"r²SCAN+rVV10": -0.08}}, {"quantity": "reaction energy to the lowest product found", "definition": "The same equation's energy, to the lowest product of a separate search over sites and conformers, which a learned potential proposed and DFT relaxed. No path to that product was calculated. This case's series take this value. Its route or site, before it relaxed: the group's H leaves with one of its own H atoms. In it Sn145 is bonded to Si15, Si11 and Si27. It's the lower of the two in r²SCAN+rVV10, but in RPBE the product of the plain reaction energy lies lower.", "eV": {"r²SCAN+rVV10": 0.16, "HSE06-D3(BJ)": 0.17, "rev-vdW-DF2": -0.05, "RPBE": -0.07, "r²SCAN+rVV10 on a finer k-mesh": 0.16, "r²SCAN+rVV10 in VASP": 0.15}, "agreement": "The slab's 3 methods with dispersion disagree on the sign, and span 0.22 eV, or 138% of r²SCAN+rVV10's value. RPBE, without dispersion, has the opposite sign to r²SCAN+rVV10."}, {"quantity": "reaction energy before anything leaves", "definition": "The energy of the path's end less that of the surface before the step.", "eV": {"r²SCAN+rVV10": 0.29, "HSE06-D3(BJ)": 0.28, "rev-vdW-DF2": -0.13, "RPBE": -0.15, "r²SCAN+rVV10 on a finer k-mesh": 0.29, "r²SCAN+rVV10 in VASP": 0.28}, "agreement": "The slab's 3 methods with dispersion disagree on the sign, and span 0.42 eV, or 145% of r²SCAN+rVV10's value. RPBE, without dispersion, has the opposite sign to r²SCAN+rVV10.", "zero_point_term_to_add_eV": {"r²SCAN+rVV10": -0.03}}, {"quantity": "desorption energy of what leaves", "definition": "The energy of the products apart less that of the path's end. It includes the surface's relaxation afterwards, and no barrier to it was searched for.", "eV": {"r²SCAN+rVV10": 0.07, "HSE06-D3(BJ)": 0.11, "rev-vdW-DF2": 0.08, "RPBE": -0.03, "r²SCAN+rVV10 on a finer k-mesh": 0.07, "r²SCAN+rVV10 in VASP": 0.07}, "agreement": "The slab's 3 methods with dispersion agree on the sign, and span 0.04 eV.", "zero_point_term_to_add_eV": {"r²SCAN+rVV10": -0.05}}], "notes": ["HSE06-D3(BJ)'s values are less sure, since the program warned of the surface before the step, the saddle, the path's end and the surface after the step (dispersion reference change)."], "states": {"about": "All of these are r²SCAN+rVV10's, unless a key names another method. An atom's number is its place in the cell, and a bonded neighbour is any atom within about 1.3 times the sum of the covalent radii, which at a saddle can be a mere contact. Energies count from the surface before the step, with any arriving gas far away. An imaginary wavenumber is from DFT's curvature along a direction that the optimiser's model gave, so its size is a lower limit. Stiff vibrations are the harmonic ones above 1300 cm⁻¹, of the atoms around the reacting bonds alone. Bader's charges are left out where their basins were doubtful, and on a slab with covalent bonds between like atoms, where their signs can mislead. Löwdin's are on another scale, and are too positive by the electrons that their orbitals miss, as their mean shows. Atoms' moments are Hirshfeld's. A slab's gap and edges are those of the whole thin slab at its k-points, surface states and underside included, so they aren't the material's own. Those points omit Γ, so they can overstate even the slab's gap, and serve only to compare states. Where a molecule has no bound empty level, its LUMO is a state of its box. The dipole is the whole cell's, and is positive where its positive end is on top.", "in_order": [{"state": "the surface before the step", "is": "a minimum", "energy_eV": 0.0, "lengths_Å": {"H147–H146": 2.8, "Sn145–H147": 1.72, "Sn145–H146": 1.72}, "stiff_vibrations_per_cm": [1844, 1867], "bonded_neighbours_Å": {"Sn145": "H147 1.72, H146 1.72, Si11 2.65, Si15 2.66", "H146": "Sn145 1.72", "H147": "Sn145 1.72"}, "loewdin_charges_e": {"Sn145": 0.45, "H146": -0.09, "H147": -0.08, "mean of all atoms": 0.04}, "moments_muB": {"cell": 0.0, "Si16": -0.56, "Si12": 0.56}, "gap_eV": {"r²SCAN+rVV10": 0.53, "HSE06-D3(BJ)": 0.89}, "band_edges_from_the_vacuum_eV": {"r²SCAN+rVV10": {"highest_filled": -5.11, "lowest_empty": -4.58}, "HSE06-D3(BJ)": {"highest_filled": -5.26, "lowest_empty": -4.37}}, "dipole_e_Å": -0.13}, {"state": "the path's start", "is": "a minimum", "energy_eV": 0.14, "lengths_Å": {"H147–H146": 2.8, "Sn145–H147": 1.72, "Sn145–H146": 1.72}}, {"state": "the saddle", "is": "a saddle", "energy_eV": 1.71, "lengths_Å": {"H147–H146": 1.4, "Sn145–H147": 1.78, "Sn145–H146": 1.92}, "angles_deg": {"Sn145–H147–H146": 73, "Sn145–H146–H147": 63}, "imaginary_wavenumber_per_cm": 1213, "stiff_vibrations_per_cm": [1649], "bonded_neighbours_Å": {"Sn145": "H147 1.78, H146 1.92, Si11 2.74, Si15 2.74", "H146": "Sn145 1.92", "H147": "Sn145 1.78"}, "loewdin_charges_e": {"Sn145": 0.2, "H146": -0.02, "H147": 0.02, "mean of all atoms": 0.04}, "gap_eV": {"r²SCAN+rVV10": 0.53, "HSE06-D3(BJ)": 0.87}, "dipole_e_Å": -0.17}, {"state": "the path's end", "is": "a minimum", "energy_eV": 0.29, "lengths_Å": {"H147–H146": 0.75, "Sn145–H147": 3.97, "Sn145–H146": 4.19}, "stiff_vibrations_per_cm": [4360], "bonded_neighbours_Å": {"Sn145": "Si15 2.65, Si16 2.78, Si11 3.13", "H146": "H147 0.75", "H147": "H146 0.75"}, "loewdin_charges_e": {"Sn145": 0.25, "H146": 0.03, "H147": 0.03, "mean of all atoms": 0.04}, "gap_eV": {"r²SCAN+rVV10": 0.31, "HSE06-D3(BJ)": 0.66}, "dipole_e_Å": -0.1, "other_bonds_since_the_reactants": "Si16–Sn145 formed"}, {"state": "the surface after the step", "is": "a minimum", "bonded_neighbours_Å": {"Sn145": "Si15 2.65, Si16 2.78, Si11 3.13"}, "loewdin_charges_e": {"Sn145": 0.25, "mean of all atoms": 0.04}, "gap_eV": {"r²SCAN+rVV10": 0.31, "HSE06-D3(BJ)": 0.66}, "band_edges_from_the_vacuum_eV": {"r²SCAN+rVV10": {"highest_filled": -4.89, "lowest_empty": -4.57}, "HSE06-D3(BJ)": {"highest_filled": -5.02, "lowest_empty": -4.36}}, "dipole_e_Å": -0.1, "other_bonds_since_the_reactants": "Si16–Sn145 formed"}, {"state": "the leaving gas", "is": "a molecule of H₂", "lengths_Å": {"H147–H146": 0.74}, "stiff_vibrations_per_cm": [4431], "bonded_neighbours_Å": {"H146": "H147 0.74", "H147": "H146 0.74"}, "loewdin_charges_e": {"H146": 0.04, "H147": 0.04, "mean of all atoms": 0.04}, "homo_lumo_gap_eV": {"r²SCAN+rVV10": 10.91, "HSE06-D3(BJ)": 11.48}}]}, "structures": {"about": "Positions in Å of the reacting groups and the atoms that hold them, with the vacuum along +z. The slab is periodic in its plane, so two bonded atoms may be printed a cell apart. The minima and saddles are r²SCAN+rVV10's.", "the path's start": "Si11 8.35 7.84 14.99; Si15 8.48 11.39 14.96; Si16 10.90 11.48 15.28; Sn145 7.62 9.68 16.80; H146 5.90 9.54 16.84; H147 8.22 9.55 18.40", "the saddle": "Si11 8.32 7.83 14.99; Si15 8.47 11.41 14.91; Si16 10.89 11.49 15.30; Sn145 7.77 9.68 16.92; H146 6.08 9.83 16.02; H147 6.06 9.48 17.38", "the path's end": "Si11 8.41 7.87 15.16; Si15 8.31 11.50 14.90; Si16 10.73 11.36 15.09; Sn145 9.14 10.23 17.07; H146 5.13 9.07 16.86; H147 5.59 8.48 16.84"}, "notes_on_the_results": {"doubts": ["A further relaxation, which began with an unpaired electron on each lone dangling bond, lowered the surface before the step by 0.29 eV and the lowest product by 0.11 eV in r²SCAN+rVV10, and the values use that form. The way to it wasn't calculated, and any other state with two such bonds may be too high by about as much.", "The program warned of the lowest product in HSE06-D3(BJ) (dispersion reference change)."]}, "run_times": ["relaxations with the learned potential PET-MAD and D3(BJ) (147 atoms): 57 s on 8 vCPUs (Intel Xeon).", "r²SCAN+rVV10 relaxation in our DFT code, with the learned potential PET-MAD choosing the steps, 14 runs (145 to 149 atoms): 81 to 1,117 s each on 16 vCPUs (AMD EPYC, Intel Xeon).", "r²SCAN+rVV10 single point in our DFT code, with a search for lower electronic states, 14 runs (145 to 147 atoms): 141 to 1,774 s each on 16 vCPUs (AMD EPYC, AMD EPYC 9755, Intel Xeon).", "search for the step's paths with the learned potential PET-MAD and D3(BJ) (147 atoms): 4,978 s on 16 vCPUs (AMD EPYC).", "r²SCAN+rVV10 search for saddles and their ends in our DFT code, with the learned potential PET-MAD choosing the steps (147 atoms): 1,123 s on 16 vCPUs (Intel Xeon).", "search for the lowest product with the learned potential PET-MAD and D3(BJ) (147 atoms): 101 s on 16 vCPUs (Intel Xeon).", "r²SCAN+rVV10 relaxation of a molecule in our DFT code, with the learned potential PET-MAD choosing the steps (2 atoms): 13 s on 8 vCPUs (AMD EPYC).", "r²SCAN+rVV10 single point of a molecule in our DFT code, with a search for lower electronic states, 2 runs (2 atoms): 12 to 31 s each on 8 vCPUs (AMD EPYC).", "rev-vdW-DF2 single point in our DFT code, with a search for lower electronic states, 2 runs (145 to 147 atoms): 188 to 241 s each on 16 vCPUs (AMD EPYC, Intel Xeon 6975P-C).", "RPBE single point in our DFT code, with a search for lower electronic states, 2 runs (145 to 147 atoms): 203 to 254 s each on 16 vCPUs (Intel Xeon, Intel Xeon Platinum 8488C).", "HSE06-D3(BJ) single point in our DFT code, with a search for lower electronic states (145 atoms): 29 s on one H100.", "r²SCAN+rVV10 single point in our DFT code, with a search for lower electronic states, 2 runs (145 to 147 atoms): 1,023 to 1,407 s each on 32 vCPUs (AMD EPYC 9755, Intel Xeon Platinum 8259CL).", "rev-vdW-DF2 single point of a molecule in our DFT code, with a search for lower electronic states (2 atoms): 21 s on 8 vCPUs (Intel Xeon).", "RPBE single point of a molecule in our DFT code, with a search for lower electronic states (2 atoms): 12 s on 8 vCPUs (AMD EPYC).", "HSE06-D3(BJ) single point of a molecule in our DFT code, with a search for lower electronic states (2 atoms): 22 s on 8 vCPUs (AMD EPYC).", "HSE06-D3(BJ) single point in our DFT code, with a search for lower electronic states (147 atoms): 1,649 s on 16 vCPUs (Intel Xeon).", "rev-vdW-DF2 single points on 3 structures in our DFT code, with a search for lower electronic states (147 atoms): 282 s on 16 vCPUs (AMD EPYC).", "RPBE single points on 3 structures in our DFT code, with a search for lower electronic states (147 atoms): 441 s on 16 vCPUs (Intel Xeon).", "HSE06-D3(BJ) single points on 3 structures in our DFT code, with a search for lower electronic states (147 atoms): 62 s on one H100.", "r²SCAN+rVV10 single points on 3 structures in our DFT code, with a search for lower electronic states (147 atoms): 1,459 s on 32 vCPUs (AMD EPYC 9755).", "r²SCAN+rVV10 force constants by finite differences in our DFT code, 4 runs (145 to 147 atoms): 225 to 1,585 s each on 16 vCPUs (AMD EPYC, Intel Xeon).", "r²SCAN+rVV10 force constants by finite differences in our DFT code (2 atoms): 46 s on 8 vCPUs (AMD EPYC)."]}